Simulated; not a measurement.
{"material": "amorphous SiO₂/largely crystalline HfO₂ with an oxide layer of 75% Cs and 25% Pb", "family": "dipole layers between amorphous silica and largely crystalline hafnia", "design": {"dopant": "Cs", "codopant": "Pb", "share": 25}, "added_cations_1e14_per_cm2": {"Cs": 5.44, "Pb": 1.81}, "method": "Learned potentials made this structure. NEP89 quenched the two films, and PET-MAD relaxed them, and then, with every mass set to 25 u, melted the middle of the stack at 5000 K, held it at 3200 K for 4.5 ps, cooled it to 1400 K in 9 ps and then to 100 K, and relaxed it. r²SCAN at 500 eV (PAW, Γ point, dipole correction) then relaxed it for up to 12 steps, towards 0.12 eV/Å. Atoms tagged 0 stayed where the potentials put them, and those tagged 2 moved as one body. The undoped stacks' and crystalline oxides' values were calculated beforehand in the DFT code, with the same PAW files. A threshold shift is the vacuum step of a blank, which is the same stack with a layer of HfO₂, less this stack's.", "check_against_measurements": "This method missed its check: for six elements, differences between mean shifts were 0.32 V off, where 0.25 was allowed and predicting no change gives 0.44. That supports a large change's direction, and not its size. The other quantities are unchecked. No measured shift was compared for Cs. No measured shift was compared for Pb.", "limits": "There is no silicon channel, gate metal or fixed charge, and the layer was put at the interface by hand. The potentials have no explicit long-range electrostatics. PET-MAD's energies favour large dipoles more than r²SCAN's do, so it probably exaggerates differences between layers. The slab's free faces can set its gap. The melt's height is fixed by an assumed volume for each oxide, which the added thickness mostly repeats.", "note": "This is one small glass. Its step scatters from glass to glass by 0.6 to 1.2 V, depending on the layer, so only the mean of many is a prediction. A state's shares are as the DFT code divides it among the atoms, and another division would give other shares.", "zero_of_the_shifts": "The blank only adds HfO₂ to HfO₂, which should shift nothing, yet its vacuum step lies 0.26 ± 0.05 V from that of the stack with no layer, for an unknown cause. So the zero of these shifts is unsure by about that much, and those from the blank were mostly more negative than the measured ones.", "threshold_shift_of_all_cells_V": {"mean": -2.036, "standard_error": 0.105, "cells": 127, "mean_from_the_stack_with_no_layer": -1.767}, "r2SCAN": {"vacuum_step_hafnia_less_silica_eV": 0.046, "slab_gap_eV": 3.745, "highest_filled_state_shares": {"O": 0.96, "Si": 0.0, "Hf": 0.04, "Pb": 0.0, "Cs": 0.0}, "lowest_empty_state_shares": {"O": 0.37, "Si": 0.01, "Hf": 0.03, "Pb": 0.5, "Cs": 0.09}, "threshold_shift_V": -1.673, "largest_force_left_eV_per_angstrom": 0.496, "dopants": {"Cs": {"effective_coordination_number": 4.88, "oxygen_bond_angstrom": 3.042, "share_of_its_oxygens_on_Si": 0.5, "share_of_its_oxygens_on_Hf": 0.62}, "Pb": {"effective_coordination_number": 3.09, "oxygen_bond_angstrom": 2.321, "share_of_its_oxygens_on_Si": 0.33, "share_of_its_oxygens_on_Hf": 0.67}}, "Si_O_Si_bridges": 45, "oxygens_on_one_Si": 6, "O_O_bonds": 0}, "structure_from_the_learned_potentials": {"cell_angstrom": [10.5, 10.5, 30.0], "elements": "O O O Si O Si Si Si O O O O O O Si O Si Si O O O O O O Si O Si O O Si Si Si O Si O O O Si Si O O O O O O O O Si O O O Si O Si O O O O O O Si O Si O Si O Si O Si O Si O O O O O O O Hf O O O O O O Hf Hf Hf O Hf O Hf O O Hf O O O O O O O O O O Hf O O Hf O O O O Hf O Hf Hf O O O O Hf O Hf O O Hf O O O Hf Hf O O Hf Hf Hf Hf O Hf Hf O O Hf Pb Cs O O Cs Cs Pb Cs O O O Cs Cs", "tags": "1010001111111110011110001100010101011111001110111010111000000010011100001121121121221222111112221212112112221122111122222121122111112122222122211111111111111", "positions_angstrom": [[5.047, 7.601, 11.272], [4.009, 0.845, 5.631], [9.924, 2.44, 13.158], [4.506, 9.771, 5.746], [3.148, 3.468, 6.098], [2.521, 4.906, 6.694], [3.218, 4.85, 9.604], [8.941, 2.981, 9.127], [5.436, 9.995, 12.537], [9.867, 6.296, 10.997], [7.704, 0.612, 10.397], [8.906, 10.369, 12.489], [1.804, 5.492, 10.025], [8.192, 6.425, 13.186], [5.37, 1.05, 13.121], [4.399, 2.02, 7.991], [7.486, 9.611, 5.937], [3.976, 1.993, 9.523], [3.86, 1.384, 12.514], [3.102, 0.728, 9.982], [7.282, 8.691, 11.505], [7.993, 0.663, 5.796], [10.472, 0.589, 6.18], [8.596, 8.468, 5.523], [5.74, 9.066, 11.265], [7.149, 6.079, 10.638], [9.773, 7.464, 6.079], [3.448, 8.718, 5.034], [9.188, 4.302, 8.208], [2.824, 0.532, 11.557], [3.411, 1.947, 6.693], [8.412, 5.888, 11.697], [0.634, 7.739, 5.189], [9.971, 3.38, 11.868], [2.069, 1.305, 7.351], [1.414, 1.125, 11.968], [2.892, 9.388, 11.735], [8.384, 9.81, 11.102], [0.897, 5.803, 11.314], [7.527, 3.102, 9.91], [2.666, 6.396, 5.986], [0.243, 10.16, 8.576], [9.14, 8.925, 9.984], [3.124, 3.291, 9.964], [0.73, 4.421, 12.17], [9.349, 5.873, 6.006], [5.592, 9.691, 9.76], [1.548, 8.434, 11.667], [1.094, 8.233, 10.088], [8.902, 1.745, 8.074], [5.348, 1.929, 10.285], [9.834, 4.478, 6.719], [4.622, 5.384, 10.223], [6.843, 1.923, 10.782], [10.054, 2.828, 10.328], [1.863, 9.152, 6.875], [10.144, 7.732, 7.655], [6.03, 9.548, 5.164], [9.42, 3.087, 5.914], [0.948, 4.583, 6.868], [9.185, 1.55, 6.474], [3.348, 5.159, 8.052], [5.69, 6.6, 10.123], [7.209, 9.273, 7.5], [2.166, 7.961, 5.76], [6.565, 1.967, 12.409], [10.406, 8.658, 9.034], [8.603, 4.269, 11.949], [1.078, 0.036, 7.236], [4.611, 9.432, 7.343], [5.838, 8.989, 8.298], [5.655, 7.423, 8.686], [0.3, 9.266, 19.169], [2.655, 7.601, 20.928], [1.502, 4.226, 24.913], [0.315, 4.709, 16.345], [6.141, 5.849, 19.178], [3.941, 0.717, 24.963], [0.133, 0.48, 13.32], [8.162, 4.718, 16.967], [1.537, 2.479, 22.956], [5.386, 1.099, 14.686], [1.501, 0.726, 24.91], [6.754, 7.72, 24.914], [0.289, 0.746, 21.269], [5.379, 4.22, 23.44], [0.131, 4.223, 23.438], [8.047, 5.969, 24.538], [0.208, 4.212, 21.292], [9.889, 4.622, 18.108], [3.045, 9.872, 19.8], [1.553, 5.858, 20.864], [5.916, 9.353, 19.16], [3.944, 4.219, 24.964], [5.378, 0.718, 23.441], [9.192, 0.722, 24.966], [5.437, 2.871, 19.104], [1.539, 9.471, 22.956], [0.882, 0.546, 15.062], [9.195, 4.221, 24.963], [8.076, 7.94, 20.592], [8.723, 5.743, 19.392], [9.51, 2.474, 23.148], [6.161, 6.804, 15.999], [1.791, 6.877, 12.163], [8.045, 9.469, 24.539], [9.515, 9.474, 23.15], [4.262, 2.469, 23.15], [6.92, 9.629, 20.807], [3.845, 6.794, 18.567], [6.789, 5.971, 22.954], [9.513, 5.971, 23.144], [0.199, 7.62, 21.265], [4.419, 4.633, 19.089], [5.557, 7.872, 21.321], [7.195, 6.412, 17.507], [8.044, 2.471, 24.54], [4.264, 9.468, 23.148], [6.79, 9.465, 22.957], [6.754, 4.223, 24.91], [1.503, 7.72, 24.907], [6.392, 2.441, 20.794], [1.54, 5.968, 22.951], [9.64, 7.684, 19.361], [10.065, 2.813, 18.847], [4.264, 5.969, 23.147], [0.128, 0.724, 23.44], [5.568, 0.669, 21.357], [2.938, 4.622, 20.335], [5.629, 4.368, 21.296], [1.42, 9.398, 20.801], [9.69, 2.427, 20.76], [9.195, 7.719, 24.96], [7.992, 1.082, 20.447], [0.131, 7.72, 23.435], [5.382, 7.718, 23.44], [2.795, 5.968, 24.536], [2.794, 2.47, 24.539], [3.944, 7.718, 24.964], [7.249, 5.682, 20.861], [2.795, 9.467, 24.538], [6.787, 2.469, 22.958], [6.751, 0.72, 24.91], [4.258, 8.276, 19.813], [2.346, 6.18, 17.016], [3.284, 9.271, 14.902], [3.419, 4.337, 17.4], [8.041, 3.737, 20.849], [1.925, 1.294, 17.91], [7.906, 8.808, 14.716], [9.086, 4.607, 14.79], [5.391, 5.432, 13.618], [8.646, 7.758, 17.587], [0.602, 9.051, 12.776], [0.701, 6.104, 18.896], [6.872, 1.192, 17.194], [2.358, 3.105, 14.548]]}, "structure_after_r2SCAN": {"cell_angstrom": [10.5, 10.5, 30.0], "elements": "O O O Si O Si Si Si O O O O O O Si O Si Si O O O O O O Si O Si O O Si Si Si O Si O O O Si Si O O O O O O O O Si O O O Si O Si O O O O O O Si O Si O Si O Si O Si O Si O O O O O O O Hf O O O O O O Hf Hf Hf O Hf O Hf O O Hf O O O O O O O O O O Hf O O Hf O O O O Hf O Hf Hf O O O O Hf O Hf O O Hf O O O Hf Hf O O Hf Hf Hf Hf O Hf Hf O O Hf Pb Cs O O Cs Cs Pb Cs O O O Cs Cs", "tags": "1010001111111110011110001100010101011111001110111010111000000010011100001121121121221222111112221212112112221122111122222121122111112122222122211111111111111", "positions_angstrom": [[4.965, 7.624, 11.228], [4.009, 0.845, 5.631], [9.808, 2.366, 13.125], [4.506, 9.771, 5.746], [3.148, 3.468, 6.098], [2.521, 4.906, 6.694], [3.14, 4.852, 9.598], [8.933, 2.98, 9.128], [5.446, 10.035, 12.481], [9.754, 6.311, 11.148], [7.714, 0.606, 10.46], [8.699, 10.208, 12.619], [1.7, 5.453, 10.024], [7.779, 6.23, 13.194], [5.307, 1.075, 13.088], [4.399, 2.02, 7.991], [7.486, 9.611, 5.937], [3.947, 1.978, 9.525], [3.81, 1.398, 12.469], [3.024, 0.747, 9.99], [7.208, 8.608, 11.403], [7.993, 0.663, 5.796], [10.472, 0.589, 6.18], [8.596, 8.468, 5.523], [5.679, 9.078, 11.225], [7.079, 6.02, 10.586], [9.773, 7.464, 6.079], [3.448, 8.718, 5.034], [9.188, 4.302, 8.208], [2.743, 0.53, 11.573], [3.411, 1.947, 6.693], [8.261, 5.819, 11.714], [0.634, 7.739, 5.189], [9.951, 3.348, 11.89], [2.069, 1.305, 7.351], [1.344, 1.084, 12.068], [2.844, 9.383, 11.708], [8.322, 9.755, 11.14], [0.805, 5.785, 11.339], [7.506, 3.08, 9.888], [2.666, 6.396, 5.986], [0.243, 10.16, 8.576], [9.156, 8.947, 10.019], [3.101, 3.291, 9.948], [0.698, 4.393, 12.189], [9.349, 5.873, 6.006], [5.563, 9.721, 9.729], [1.513, 8.422, 11.638], [1.085, 8.182, 10.051], [8.902, 1.745, 8.074], [5.327, 1.885, 10.27], [9.834, 4.478, 6.719], [4.529, 5.414, 10.225], [6.819, 1.915, 10.782], [10.042, 2.834, 10.328], [1.863, 9.152, 6.875], [10.144, 7.732, 7.655], [6.03, 9.548, 5.164], [9.42, 3.087, 5.914], [0.948, 4.583, 6.868], [9.185, 1.55, 6.474], [3.348, 5.159, 8.052], [5.632, 6.597, 10.113], [7.209, 9.273, 7.5], [2.166, 7.961, 5.76], [6.513, 2.01, 12.397], [10.395, 8.661, 9.036], [8.565, 4.221, 11.951], [1.078, 0.036, 7.236], [4.611, 9.432, 7.343], [5.838, 8.989, 8.298], [5.655, 7.423, 8.686], [-2.389, 9.581, 18.858], [0.12, 7.88, 20.586], [-1.063, 4.491, 24.549], [-1.587, 4.743, 16.289], [3.744, 6.064, 18.765], [1.376, 0.982, 24.599], [-0.068, 0.399, 13.328], [6.199, 5.079, 16.437], [-1.028, 2.745, 22.593], [5.307, 1.173, 14.647], [-1.064, 0.991, 24.546], [4.189, 7.986, 24.55], [-2.234, 1.006, 20.929], [2.814, 4.485, 23.076], [-2.435, 4.488, 23.074], [5.482, 6.234, 24.174], [-2.31, 4.501, 20.915], [7.652, 4.86, 17.829], [0.437, 10.139, 19.41], [-0.91, 6.131, 20.479], [3.377, 9.595, 18.781], [1.379, 4.484, 24.6], [2.813, 0.984, 23.077], [6.626, 0.987, 24.602], [2.986, 3.072, 18.71], [-1.026, 9.736, 22.592], [0.376, 0.396, 15.153], [6.629, 4.486, 24.599], [5.501, 8.068, 20.301], [6.262, 5.928, 18.991], [6.945, 2.739, 22.784], [3.802, 6.802, 15.678], [1.74, 6.86, 12.141], [5.48, 9.734, 24.175], [6.95, 9.739, 22.786], [1.697, 2.734, 22.786], [4.335, 9.814, 20.472], [1.366, 7.067, 18.204], [4.224, 6.237, 22.59], [6.948, 6.237, 22.78], [-2.344, 7.909, 20.927], [2.048, 4.873, 18.759], [2.961, 8.202, 20.96], [4.941, 6.505, 17.14], [5.479, 2.736, 24.177], [1.698, 9.733, 22.784], [4.225, 9.731, 22.593], [4.188, 4.488, 24.546], [-1.062, 7.985, 24.543], [3.898, 2.652, 20.411], [-1.025, 6.233, 22.587], [7.122, 7.888, 19.083], [7.649, 3.023, 18.543], [1.699, 6.234, 22.784], [-2.437, 0.99, 23.076], [3.03, 0.91, 20.982], [0.39, 4.849, 19.825], [3.099, 4.621, 20.885], [-1.173, 9.701, 20.438], [7.2, 2.708, 20.444], [6.63, 7.984, 24.596], [5.496, 1.318, 20.153], [-2.434, 7.985, 23.071], [2.817, 7.983, 23.077], [0.23, 6.233, 24.172], [0.228, 2.736, 24.175], [1.378, 7.983, 24.6], [4.782, 5.906, 20.5], [0.23, 9.733, 24.174], [4.222, 2.734, 22.594], [4.186, 0.985, 24.546], [1.67, 8.562, 19.436], [0.246, 6.329, 16.366], [2.761, 9.459, 15.702], [1.383, 4.606, 16.921], [5.539, 3.978, 20.516], [-0.077, 1.859, 17.715], [7.338, 8.634, 14.697], [7.678, 4.244, 14.464], [4.281, 5.556, 13.317], [6.074, 8.094, 17.32], [0.494, 9.031, 12.673], [-1.79, 6.475, 18.6], [6.006, 0.684, 17.298], [2.328, 2.742, 14.9]]}, "run_times": ["melt and quench of 2 cells with the learned potential PET-MAD, 64 runs (157 atoms): 2,016 to 4,639 s each on 4 vCPUs (AMD EPYC, Intel Xeon).", "r²SCAN relaxation, 127 runs (157 atoms): 111 to 1,214 s each on 16 vCPUs (AMD EPYC, Intel Xeon).", "HSE06 single point, 4 runs (157 atoms): 427 to 659 s each on 16 vCPUs (AMD EPYC)."]}